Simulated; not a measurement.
{"step": "CH3C(C)CH2* → CH3C(C)CH* + H*", "face": "Mo(110)", "about": "Part of a network of reactions for the thermal atomic layer deposition of Mo on itself. The slab was cut from the crystal at rev-vdW-DF2's lattice (a = 3.149 Å), and is 6.7 Å thick, with its lowest 50% of atoms held. In rev-vdW-DF2's tests of this slab with Cl, CO and an adatom, a finer k-mesh than the energies' moved an energy of adsorption by up to 0.03 eV (1.5%), a wider cell (where the site was the same) by 0.02 eV (0.8%), and more held layers by 0.02 eV (0.9%), where the percentages are of those energies' mean size. ", "method": "Plane-wave PAW DFT in our DFT code. rev-vdW-DF2 made the structures and vibrations, from starts that learned potentials proposed, and r²SCAN+rVV10, optB88-vdW and RPBE are single points on those structures. optB88-vdW is close kin to rev-vdW-DF2, so their agreement shows little, and RPBE has no dispersion, so it binds large fragments too weakly. A star marks what is adsorbed. Each fragment is alone in its cell on a clean face, where a film that grows is crowded and rough. Energies are electronic, with no zero-point energy unless they say so. The slab is Mo64, with its lowest 32 atoms held, in a cell of 1.12 nm² by 25 Å, with a dipole correction. Its k-mesh is 2×2 shifted for structures and 3×3 for energies, which are extrapolated from a Gaussian smearing of 0.2 eV. Each energy had a search for lower electronic states. rev-vdW-DF2's also tested for a magnet, and the other methods have spin only where it found one. Wavenumbers are with the slab held still, so by the reduced mass the stretch of a bond to one of its atoms is too low, by up to about half where that atom is much the lighter. Reactants and products are each at their lowest found, and apart, from runs that aren't among those timed here. Atoms count as bonded within 1.22 times the sum of their covalent radii plus 0.1 Å, and hollows of different stacking aren't told apart.", "search": "The learned potential PET-MAD began 18 scans and 40 guesses with the bonds half made, and refined the lowest, which it also tried at 24 other places. Another learned potential climbed from 32 copies of the lowest tops. DFT tried 3 of the lowest paths, and a lower one may exist. Moves between sites and conformers are taken to be faster than the step. One calculator jumped between all these structures, which is the likely cause of any warning on its trajectory's energy.", "known_errors": ["Against 15 barriers of small molecules on Ru, Rh, Ir and NiAl, derived from measurements (three are those of functionals that match molecular beams, one of them RPBE), the mean absolute error was 0.41 eV (46% of the mean size) in rev-vdW-DF2, 0.50 (55%) in r²SCAN+rVV10, 0.35 (39%) in optB88-vdW and 0.16 (18%) in RPBE. On average rev-vdW-DF2 put the 7 from the gas 0.56 eV (77%) too low, the 5 splittings on the surface 0.29 eV (31%) too low and the 3 recombinations 0.28 eV (22%) too high. In rev-vdW-DF2, 29 differences between them of over 0.2 eV (0.87 on average) were 58% off, and 86% had the right sign. So rev-vdW-DF2 missed our pass mark (0.2 eV and 25%, with differences under 50% off and 85% right in sign). RPBE met it. Trends between faces are barely tested. No measured case had a halogen, a precursor or a large ligand, or was on Mo or a silicide.", "A random 162 steps were searched again on PET-MAD alone, about three times as hard and from another seed. In rev-vdW-DF2 its top was over 0.1 eV lower (about 14% of a typical barrier) in 24, and that much higher in 11. Only 10 of the lower ones were converged saddles that lead to the products, and those were at most 0.5 eV lower.", "As a test of the program alone, VASP made r²SCAN+rVV10 single points on the same structures for 1099 steps of smaller fragments without spin. Its barriers differed from our DFT code's by a mean 0.004 eV (0.6% of their mean size), and by at most 0.03."], "outcome": "The top is a saddle that was converged on DFT's forces, with a negative curvature along its mode. DFT relaxations from its two sides gave the structures before and after it. Those could stop at 0.05 eV/Å, so either may be a shelf and no true minimum.", "top_above_the_reactants_eV": {"rev-vdW-DF2": 0.45, "r²SCAN+rVV10": 0.46, "optB88-vdW": 0.48, "RPBE": 0.43, "range": "0.05 eV, 11% of their mean size (0.03 eV without RPBE)"}, "reaction_energy_eV": {"rev-vdW-DF2": -0.52, "r²SCAN+rVV10": -0.63, "optB88-vdW": -0.46, "RPBE": -0.47, "range": "0.17 eV, 33% of their mean size (0.17 eV without RPBE)", "signs": "agree"}, "rates": {"about": "By transition-state theory, at kT/h over the highest in free energy of the top and the two sides, with no tunnelling, diffusion or count of equivalent paths. Where two fragments meet, a constant is per site, and is to be multiplied by both coverages. The adsorbate's atoms vibrate harmonically on a rigid slab, with imaginary modes and those under 50 cm⁻¹ raised to that, which understates the entropy of what is loosely bound.", "°C": [200, 300, 400], "forward": {"rev-vdW-DF2_zero_point_change_to_the_top_eV": -0.15, "rev-vdW-DF2_prefactor_over_the_top_at_300_°C_per_s": "1.5e+13", "log10_rate_constant_per_s": {"rev-vdW-DF2": [9.9, 10.5, 11.0], "r²SCAN+rVV10": [9.8, 10.5, 11.0], "optB88-vdW": [9.6, 10.3, 10.8], "RPBE": [10.1, 10.7, 11.1], "range": [0.5, 0.4, 0.3], "range_without_RPBE": [0.3, 0.2, 0.2]}}, "backward": {"rev-vdW-DF2_zero_point_change_to_the_top_eV": -0.02, "rev-vdW-DF2_prefactor_over_the_top_at_300_°C_per_s": "6.6e+12", "log10_rate_constant_per_s": {"rev-vdW-DF2": [2.6, 4.4, 5.7], "r²SCAN+rVV10": [1.4, 3.5, 4.9], "optB88-vdW": [3.0, 4.7, 6.0], "RPBE": [3.3, 5.0, 6.2], "range": [1.9, 1.5, 1.3], "range_without_RPBE": [1.6, 1.2, 1.1]}}}, "in_rev-vdW-DF2": {"apart": {"CH3C(C)CH2*": "C to 3 Mo; C to 1 Mo; C to 2 Mo; H to 1 Mo", "CH3C(C)CH*": "C to 4 Mo; C to 2 Mo; C to 3 Mo", "H*": "H to 3 Mo"}, "along_the_path": {"before": {"eV_against_the_top_on_the_structures_mesh": -0.39, "parting_C3–H4_Å": 1.14, "bonded": "C to 3 Mo; C to 1 Mo; C to 2 Mo; H to 1 Mo"}, "top": {"eV_against_the_top_on_the_structures_mesh": 0.0, "parting_C3–H4_Å": 1.54, "bonded": "C to 3 Mo; C to 1 Mo; C to 2 Mo; H to 1 Mo"}, "after": {"eV_against_the_top_on_the_structures_mesh": -0.54, "parting_C3–H4_Å": 2.46, "bonded": "C to 3 Mo; C to 1 Mo; C to 2 Mo; H to 3 Mo"}}, "at_the_top": {"bonds_to_the_slab_Å": {"C1–Mo(s)": [2.05, 2.18, 2.19], "C2–Mo(s)": [2.32], "C3–Mo(s)": [2.2, 2.32], "H4–Mo(s)": [1.86]}, "own_bonds_Å": {"C1–C2": 1.44, "C2–C3": 1.44, "C3–H5": 1.1, "C2–C6": 1.51, "C6–H7": 1.1, "C6–H8": 1.1, "C6–H9": 1.1}, "bader_charge_e": -1.43, "bader_charges_e": {"C1": -0.87, "C2": -0.07, "C3": -0.44, "H4": -0.16, "H5": 0.04, "C6": 0.03, "H7": 0.01, "H8": 0.02, "H9": 0.01}, "work_function_eV": {"clean": 4.84, "with_it": 4.47}, "d_band_centre_of_the_bonded_atoms_when_clean_eV": -0.21, "largest_move_of_a_slab_atom_Å": 0.14, "wavenumbers_cm-1": "1076i 99 119 165 227 236 361 372 466 545 571 614 832 887 982 1000 1072 1244 1284 1348 1419 1426 1474 2931 2960 2991 3021", "structure_Å": "C1 0.00 0.00 1.35; C2 0.68 0.88 2.26; C3 0.83 2.26 1.89; H4 -0.57 2.82 1.55; H5 1.39 2.87 2.62; C6 1.30 0.34 3.53; H7 1.69 -0.67 3.38; H8 0.52 0.28 4.32; H9 2.11 0.99 3.90; Mo(s) 1.49 0.96 0.08; Mo(s) -0.42 -1.58 0.12; Mo(s) -1.43 0.93 -0.02; Mo(s) 0.40 3.46 0.10"}}, "run_times": ["a search for a fragment's poses with the learned potential PET-MAD (73 atoms): 289 s on 16 vCPUs (AMD EPYC).", "a search for a step's saddles with the learned potential PET-MAD (73 atoms): 633 s on 16 vCPUs (AMD EPYC).", "rev-vdW-DF2 search for a saddle and its ends in our DFT code, with the learned potential PET-MAD choosing the steps (73 atoms): 999 s on 16 vCPUs (AMD EPYC).", "rev-vdW-DF2 relaxation of a slab in our DFT code (64 atoms): 29 s on 16 vCPUs (AMD EPYC).", "rev-vdW-DF2 single point on a slab in our DFT code, with a search for lower electronic states, 3 runs (64 to 73 atoms): 20 to 337 s each on 16 vCPUs (AMD EPYC).", "r²SCAN+rVV10 single point on a slab in our DFT code, with a search for lower electronic states, 2 runs (64 to 73 atoms): 166 to 206 s each on 16 vCPUs (AMD EPYC).", "optB88-vdW single point on a slab in our DFT code, with a search for lower electronic states, 2 runs (64 to 73 atoms): 41 to 74 s each on 16 vCPUs (AMD EPYC).", "RPBE single point on a slab in our DFT code, with a search for lower electronic states, 2 runs (64 to 73 atoms): 45 to 47 s each on 16 vCPUs (AMD EPYC).", "searches for saddles and their ends with a learned potential, and not DFT (73 atoms): 18 s on one shared H100.", "rev-vdW-DF2 force constants of an adsorbate by finite differences in our DFT code, 2 runs (73 atoms): 544 to 591 s each on 16 vCPUs (AMD EPYC)."]}